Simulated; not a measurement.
{"formula": "SrBe2N2", "space_group": "I4/mcm", "property": "point defect", "of": {"defect": "Al on Be's site"}, "method": {"name": "HSE06 supercell at one k-point, with the atoms held where r²SCAN left them after a search in PBEsol, and corrected for its size", "program": "VASP 6.6.1, with our DFT code for the band gap and the permittivities, and pydefect 0.10.1 for the correction"}, "notes": ["Charges from +1 to −1 were calculated, in a supercell of 80 atoms whose images lie 10.9 Å apart. There, at one mean-value k-point, away from Γ, VASP relaxed eleven defect structures with PBEsol, and then, with r²SCAN, the best at each charge that the defect held. A relaxation stops, often at its first step in the second functional, once it is predicted to gain under 4 meV more in the first or 8 meV in the second, and that gain is counted. One that runs out of steps may have up to 50 meV left. The size correction (after Kumagai and Oba) uses a static permittivity of 10.3 to 15.2 by axis.", "Only the nearest neighbours are listed, so longer bonds may be left out.", "The remaining notes are on the crystal's structure and ground state.", "The gap in r²SCAN is typically 20 to 30% too narrow, by our tests."], "caution": "Some of these results are doubtful; see the notes after them.", "values": {"host_band_gap_eV": 3.06, "stable_charges": null, "transition_levels": [{"charges": "+1/-1", "above_valence_band_eV": null, "below_conduction_band_eV": null}]}, "structure": {"cell": {"a": 5.598, "c": 7.564}, "sites": [["Sr", "4a", 0, 0, 0.25], ["Be", "8h", 0.127, 0.627, 0], ["N", "8h", 0.3321, 0.8321, 0]], "relaxed_in": "r²SCAN", "starting_structure": "a measured one from the Crystallography Open Database"}, "ground_state": {"method": "r²SCAN", "program": "our DFT code", "energy_above_hull_meV_per_atom": 0, "magnetic_order": "none"}, "notes_on_the_results": {"notes": ["VASP then ran HSE06 on two of the defect's structures and on the perfect cell, with the atoms held. Those are the states that were stable in r²SCAN or might become so, and the hybrid hasn't tested any other charge. The valence-band top is the perfect cell's highest level, moved by r²SCAN's step from its k-point to the true top, and the gap of 3.1 eV is HSE06's by our DFT code.", "As the Fermi level rises through the gap, the defect's charge seems to go from +1 to −1. (+1/−1) isn't settled: at a charge of 0, the search for a trapped electron found only one that has at most a quarter of its orbital on any one atom, and whose depth this method can't give. Such a carrier can still be a small polaron that one atom shares with its neighbours. By r²SCAN or r²SCAN+rVV10, with the self-interaction taken out, most that we examined had over two thirds of their orbital on seven atoms. Whatever that state's energy, the charges +1 and −1 cross 2.96 eV above the valence-band top and 0.11 eV below the conduction-band bottom, so the donor level is at least that deep. The charge of −1 may not be stable at all, since the state at a charge of 0 may lie lower.", "Counting from the valence-band top, the study from r²SCAN's energies, in the same gap, has (+1/−1) unsettled at 2.99 eV. Not all of that study's levels are settled.", "At a charge of +1, it has 3 N at 1.73 to 1.77 Å, where Be had 3 N at 1.62 to 1.67 Å. At a charge of −1, it has 3 N at 1.85 Å and 1 Be at 2.13 Å, where Be had 3 N at 1.62 to 1.67 Å and 1 Be at 2.01 Å, and lies 0.4 Å off the site.", "At a charge of −1 the extra electrons spread widely from each of the search's usual starting structures that settled in PBEsol, whose conduction band lies too low. So four distorted starting structures were relaxed again at a k-point where that band lies 0.38 eV higher. The lowest structure that kept those electrons localised was relaxed in r²SCAN at the usual k-point, and kept them there too.", "HSE06 often makes so wide a gap too narrow, by a few tenths of an eV or, in the widest, by over 2 eV, so levels may lie further from one edge or both than is given, and one just inside the true gap may be missed."], "on_the_method": {"known_error": "Twenty donors' levels were 0.13 eV from measured ones on average, but the eight deeper than 0.1 eV were 0.3 off and the worst 1.2."}}, "run_times": {"this_property": ["Our DFT code, r²SCAN single point (10 atoms, 75 k-points): 5 s on 4 vCPUs (Intel Xeon 6975P-C).", "Our DFT code, HSE06 single point with band energies (10 atoms, 75 k-points, bands at 6 k-points): 44 s on 16 vCPUs (AMD EPYC).", "Our DFT code, r²SCAN single point with band energies (10 atoms, 6×6×6 k-mesh, bands at 4 k-points): 7 s on 4 vCPUs (Intel Xeon 6975P-C).", "Our DFT code, r²SCAN DFPT Γ-point phonons, permittivity and Born charges with their ground state (10 atoms, 5×5×5 k-mesh, further k-points of its own for the field's response): 14 s on 16 vCPUs (AMD EPYC).", "pydefect, finite-size charge corrections, 16 runs: 2 to 3 s each on 4 vCPUs, summing to 37 s.", "Its runs, timed or not, include those on the perfect crystal, and the semilocal search for the defect's structures."]}}